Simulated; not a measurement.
{"formula": "WOF3", "space_group": "P2_12_12_1", "property": "magnetic ground state among collinear orders", "method": {"name": "r²SCAN+U (U = 3 eV on W)", "program": "dft", "known_error": "On oxides and halides with a U in our tests, it told rightly whether a magnet has a net moment or is an antiferromagnet in 158 of 184, missed measured ordered moments by 0.3 μB on average, and gave an order to 10 of 11 that really have none. Its competing phases and elements may have used one too. Put on one zero, their energies agreed within 0.13 meV per atom in nine of ten, but about one magnetic run in fifty ended in another state."}, "notes": ["The moments are spins alone, and a site's is that within a sphere whose radius is about 0.4 of its atom's shortest bond. That holds only a third to three quarters of a 4d or 5d ion's spin.", "A label such as F1 counts that element's sites, in the structure's order.", "The values with spin–orbit coupling rest on a further run, with no atom moved and the spins started along c. All the others leave it out.", "The gap in r²SCAN+U may be too narrow, but a U on Mo or W can also open a gap in a crystal that is really a metal.", "The magnetic orders were compared without spin–orbit coupling, which is strong on W, and can change which is lowest.", "A U can give moments to a compound with one d electron that really has none, as it does the metal SrVO₃, and VO₂, whose ions really pair."], "caution": "Some of these results are doubtful; see the notes after them.", "structure": {"cell": {"a": 5.103, "b": 5.556, "c": 9.226}, "sites": [["W", "4a", 0.1521, 0.1273, 0.1424], ["O", "4a", 0.0152, 0.3785, 0.2418], ["F", "4a", 0.0287, 0.898, 0.7407], ["F", "4a", 0.1714, 0.6447, 0.4978], ["F", "4a", 0.2606, 0.8948, 0.0098]], "relaxed_in": "r²SCAN+U (U = 3 eV on W)", "starting_structure": "a calculated one from the Alexandria database"}, "values": {"magnetic_order": "antiferromagnetic", "kind_of_order_is_decided_in_this_method": true, "net_moment_μB_per_formula_unit": 0.0, "site_moments_μB": {"W": [0.42, -0.42], "O": [0.06, -0.06], "F1": [0.06, -0.06]}, "with_spin_orbit": {"sizes_of_spin_moments_μB": {"W": 0.41}}, "without_it_on_the_same_k_points": {"sizes_of_spin_moments_μB": {"W": 0.42}}, "list_of_orders": [{"order": "the ground state's order (spins opposed in none of the W–W pairs at 3.75 Å, all at 3.91 Å and half at 4.93 Å)", "energy_meV_per_magnetic_atom": -3.4}, {"order": "spins opposed in none of the W–W pairs at 3.75 Å, half at 3.91 Å and 3/4 at 4.93 Å", "energy_meV_per_magnetic_atom": -1.8}, {"order": "parallel spins", "energy_meV_per_magnetic_atom": 0}, {"order": "spins opposed in half of the W–W pairs at 3.75 Å, all at 3.91 Å and half at 4.93 Å", "energy_meV_per_magnetic_atom": 17.0}, {"order": "spins opposed in all of the W–W pairs at 3.75 Å, all at 3.91 Å and half at 4.93 Å", "energy_meV_per_magnetic_atom": 37}]}, "ground_state": {"method": "r²SCAN+U", "program": "dft", "energy_above_hull_meV_per_atom": 0}, "notes_on_the_results": {"notes": ["By their coarse meshes of k-points, the list's energies can be several meV off.", "Spins are parallel out to 3.75 Å, and opposed in all of the W–W pairs at 3.91 Å and in half at 4.93 Å. The spins form alternating (010) layers, 1.4 Å apart. The pairs that O or F bridges at over 140° are W–O–W at 3.75 Å (175°), all parallel; and W–F–W at 3.91 Å (141°), all opposed.", "This is the lowest state found from 13 collinear starts. The list's distances and energies, per W, are from rougher runs with fewer k-points, on the structure relaxed from parallel spins. With the full k-points, and relaxed only where that promised a gain, this state lies 3.4 meV per W below parallel spins. Relaxing this order promised next to no gain, so its structure is the one to which the parallel start relaxed. The list leaves out further states, from +18.0 up.", "The electrons with a U may settle in several states, and this is the lowest that a search found in this cell."]}}